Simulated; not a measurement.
{"reaction": "V(NMe2)4 + HF → VF(NMe2)3 + HNMe2", "what": "Exchange of NMe2 in tetrakis(dimethylamido)vanadium with HF, in the gas", "ligands": {"NMe2": "dimethylamido"}, "about": "Each species is calculated as one uncharged molecule in vacuum, in its lowest form found, whatever its form in a real solid, liquid or vapour. Molecules are chosen to fill series, and some have never been made.", "series": ["Exchange of NMe2 in M(NMe2)4 with HF, in the gas", "Exchange of X in VX4 with HF, in the gas", "Exchange of NMe2 in V(NMe2)4 with a co-reactant, in the gas"], "method": {"program": "The DFT code, in Gaussian basis sets, with all electrons and scalar relativity (X2C).", "structures": "Shapes, conformers and spins were searched with the learned potential OrbMol-v2. The lowest few of each spin were then relaxed in PBE0-D3(BJ), which also gave the harmonic vibrations. That used x2c-TZVPPall on C and H, and the energies' basis on other atoms.", "energies": "Single points on those structures, each with a search for lower electronic states, in x2c-TZVPPall (quadruple zeta from K on) with added diffuse functions, and with no counterpoise correction. Open shells are unrestricted, and so is a singlet where that lowers it. Each species has the spin that is lowest in ωB97M-V, which is the main method. ωB97M(2) is a double hybrid. Its second-order term can fail badly for a partly filled d shell, above all in the first row.", "thermal_terms": "An ideal gas at 1 bar, of rigid rotors with PBE0-D3(BJ)'s unscaled harmonic vibrations. The entropy of modes under about 100 cm⁻¹ is damped by Grimme's formula. Only one conformer counts, so entropies and free energies of floppy molecules are rough. All the methods share these terms, and the spin–orbit shift.", "charges_and_bond_orders": "Intrinsic charges and spin populations come from the DFT code's own form of intrinsic atomic orbitals, and bond orders are Wiberg–Mayer indices in similar orbitals.", "spin_orbit_coupling": "Only degenerate radicals' first-order lowering is counted, from their PBE0 orbitals, or for a free atom from the DFT code's built-in PBE atom."}, "check_against_measurements": "This reaction counts as unchecked, as the check had too few cases like it. On 30 measured exchange enthalpies (nearly all the mean, per ligand, of replacing all of a centre's halides, methyls or hydrides with HF or water), ωB97M-V is off by a mean of 5 kJ/mol (11%), and passes the marks that were set beforehand.", "check_of_the_search": "Of 139 random reactions that were searched again, with 2.5 times the effort and other random starts, 0 of 263 species and 2 of 32 saddles came out over 4 kJ/mol lower. The largest fall in a barrier was 41 kJ/mol (13%). The reaction enthalpies moved by a mean of 0.1 kJ/mol (0.04%). That leaves out 1 whose repeat hadn't ended.", "products_less_reactants": {"enthalpy_at_298_K_kJ_per_mol": {"ωB97M-V": -79.3, "PBE0-D3(BJ)": -74.4, "r²SCAN-D4": -81.9, "ωB97M(2)": -71.9}, "agreement": "The 4 values agree on its sign. They span 10 kJ/mol, or 13% of ωB97M-V's.", "its_parts_kJ_per_mol": {"ωB97M-V electronic energy": -85.4, "spin–orbit shift": 0.0, "PBE0-D3(BJ) zero-point energy": 10.2, "heating to 298 K": -4.1}, "PBE0-D3(BJ)_entropy_at_298_K_J_per_mol_K": 48, "ωB97M-V_Gibbs_energy_at_1_bar_kJ_per_mol": {"298 K": -94, "500 K": -104, "700 K": -114}, "D3(BJ)_dispersion's_part_of_PBE0's_value_kJ_per_mol": 17.2}, "barrier": {"path": "One step, in the reactant's spin, in which one molecule of the co-reactant binds to the centre, and passes a hydrogen to the leaving ligand's donor atom. No other mechanism was searched, and one may be faster. Any complex of the two reactants isn't calculated here. Where a Lewis acid meets a base such as NH3 or H2O, the barrier from their complex can be higher by 100 kJ/mol or more.", "search": "It's the lowest found in 48 tries with the learned potential OrbMol-v2, refined in PBE0-D3(BJ). It was followed downhill to both sides in PBE0-D3(BJ) too.", "check_against_measurements": "This kind of step is unchecked, as the check had no such case. A check on 9 measured activation energies (of β-hydride elimination from alkyls of B, Al and Ga, and of the decay of SiH4, Si2H6 and GeH4) missed its marks, as only 5 gave a saddle in PBE0. With ωB97M-V added for such saddles, 9 of the same cases give one, and ωB97M-V is off by a mean of 10 kJ/mol (6.3%), and most on Si2H6, whose saddle lies under its products. Its changes between like molecules are 83% off, and too few are clear for a verdict.", "notes": ["The saddle lies below the separate reactants, which first bind to each other."], "from_the_separate_reactants_to_the_saddle_without_tunnelling": {"enthalpy_at_298_K_kJ_per_mol": {"ωB97M-V": -34.1, "PBE0-D3(BJ)": -38.3, "r²SCAN-D4": -46.9, "ωB97M(2)": -36.1}, "agreement": "The 4 values agree on its sign. They span 13 kJ/mol, or 38% of ωB97M-V's.", "its_parts_kJ_per_mol": {"ωB97M-V electronic energy": -33.6, "spin–orbit shift": 0.0, "PBE0-D3(BJ) zero-point energy": 6.3, "heating to 298 K": -6.8}, "PBE0-D3(BJ)_entropy_at_298_K_J_per_mol_K": -150, "ωB97M-V_Gibbs_energy_at_1_bar_kJ_per_mol": {"298 K": 11, "500 K": 41, "700 K": 71}, "D3(BJ)_dispersion's_part_of_PBE0's_value_kJ_per_mol": -10.1}, "saddle_in_PBE0-D3(BJ)": {"imaginary_wavenumber_cm⁻¹": 230, "breaking": [{"bond": "F–H", "length_Å": 1.182, "order": 0.34}, {"bond": "V–N", "length_Å": 2.007, "order": 0.57}], "forming": [{"bond": "N–H", "length_Å": 1.215, "order": 0.49}, {"bond": "V–F", "length_Å": 2.791, "order": 0.06}], "moving_hydrogen's_intrinsic_charge_e": 0.36, "centre's_intrinsic_charge_e": 1.31, "atoms_Å": "V 0.000 0.000 0.000; C 1.261 2.387 1.169; N -0.034 1.830 0.823; C -0.893 2.799 0.166; H 1.146 3.255 1.829; H 1.810 2.709 0.278; H 1.859 1.640 1.693; H -1.866 2.351 -0.043; H -0.459 3.143 -0.778; H -1.051 3.673 0.807; C 1.143 -1.495 2.245; N 1.108 -1.230 0.824; C 1.746 -2.286 0.075; H 0.570 -0.746 2.790; H 2.180 -1.495 2.606; H 0.717 -2.482 2.474; H 1.285 -3.259 0.287; H 1.678 -2.107 -0.999; H 2.810 -2.367 0.340; C 2.248 0.454 -1.769; N 0.817 0.385 -1.599; C 0.111 0.863 -2.762; H 2.574 1.477 -1.998; H 2.760 0.127 -0.865; H 2.577 -0.183 -2.602; H 0.397 1.894 -3.008; H -0.966 0.839 -2.596; H 0.338 0.247 -3.643; C -2.800 -0.751 0.413; N -1.646 -0.708 -0.457; C -1.792 -1.614 -1.571; H -2.635 -0.142 1.301; H -3.012 -1.778 0.739; H -3.690 -0.386 -0.119; H -0.902 -1.614 -2.201; H -2.651 -1.333 -2.196; H -1.965 -2.643 -1.228; F -1.067 0.544 2.521; H -0.578 1.332 1.789"}}, "rates": {"method": "Transition-state theory for this one path, with no tunnelling or recrossing, for a free precursor molecule in 100 Pa of the co-reactant. It's capped where the step or its reverse would outrun the collisions of hard spheres 5 Å across. Where the two bind by over about 90 kJ/mol, most of the precursor can be held as their complex, and reacts more slowly than this. It's the forward rate alone, in the high-pressure limit, so a small molecule at a reactor's pressure can be far slower, and a surface far faster. The rates aren't checked against measurements, and an error of 10 kJ/mol changes one 8-fold at 300 °C. The methods share their entropies, whose error can be tenfold too, and isn't in the spread.", "200 °C": {"log10_of_the_rate_per_s": {"ωB97M-V": 5.9, "PBE0-D3(BJ)": 6.4, "r²SCAN-D4": 6.9, "ωB97M(2)": 6.1}, "spread_across_methods_in_powers_of_ten": 1.0, "at the cap that the reactants' meeting sets": ["r²SCAN-D4"], "in_ωB97M-V": {"set_by": "the saddle", "ΔH_kJ_per_mol": -36, "log10_of_the_prefactor_of_exp(−ΔH/RT)_per_s": 2.0}}, "300 °C": {"log10_of_the_rate_per_s": {"ωB97M-V": 5.3, "PBE0-D3(BJ)": 5.7, "r²SCAN-D4": 6.5, "ωB97M(2)": 5.5}, "spread_across_methods_in_powers_of_ten": 1.2, "in_ωB97M-V": {"set_by": "the saddle", "ΔH_kJ_per_mol": -36, "log10_of_the_prefactor_of_exp(−ΔH/RT)_per_s": 2.0}}, "400 °C": {"log10_of_the_rate_per_s": {"ωB97M-V": 4.9, "PBE0-D3(BJ)": 5.3, "r²SCAN-D4": 5.9, "ωB97M(2)": 5.1}, "spread_across_methods_in_powers_of_ten": 1.0, "in_ωB97M-V": {"set_by": "the saddle", "ΔH_kJ_per_mol": -36, "log10_of_the_prefactor_of_exp(−ΔH/RT)_per_s": 2.1}}}, "species": [{"species": "V(NMe2)4", "name": "tetrakis(dimethylamido)vanadium", "formula": "C8H24N4V", "spin": "doublet", "⟨S²⟩_in_ωB97M-V": 0.766, "starts_relaxed": {"by the learned potential": 32, "by DFT, until clearly higher": 1}, "in_PBE0-D3(BJ)": {"bonds_to_the_centre": [{"ligand": "NMe2", "count": 4, "distances_Å": {"V–N": 1.858}, "bond_order": 0.93, "relaxed_force_constant_N_per_m": 320, "ligand's_intrinsic_charge_e": -0.32}], "angles_degrees": {"N–V–N": [109, 111]}, "centre's_charge_e": {"intrinsic": 1.29, "Bader": 1.95}, "centre's_intrinsic_spin_population": 1.18, "dipole_moment_D": 0.01, "highest_filled_level_eV": -5.72, "orbital_gap_eV": 5.02, "zero_point_energy_kJ_per_mol": 858.9, "entropy_at_298_K_J_per_mol_K": 589, "strongest_harmonic_infrared_bands_[cm⁻¹,km/mol]": [[604, 185], [990, 321], [998, 235], [2970, 964], [3004, 381]], "atoms_Å": "V 0.000 0.000 0.000; C 1.621 2.334 0.573; N 0.350 1.675 0.724; C -0.426 2.230 1.804; H 2.220 2.288 1.495; H 1.490 3.397 0.326; H 2.202 1.872 -0.227; H -1.367 1.691 1.919; H -0.661 3.288 1.620; H 0.112 2.180 2.763; C 0.068 -1.813 2.261; N 0.716 -1.347 1.061; C 2.109 -1.711 1.020; H -0.976 -1.498 2.282; H 0.556 -1.427 3.168; H 0.091 -2.911 2.324; H 2.233 -2.804 1.022; H 2.581 -1.321 0.117; H 2.661 -1.322 1.887; C 0.768 1.012 -2.608; N 0.774 -0.095 -1.687; C 1.033 -1.349 -2.346; H 0.024 0.878 -3.407; H 0.539 1.944 -2.089; H 1.747 1.128 -3.095; H 0.298 -1.557 -3.138; H 0.999 -2.174 -1.632; H 2.026 -1.352 -2.819; C -2.737 0.824 -0.493; N -1.841 -0.234 -0.104; C -2.447 -1.534 -0.233; H -2.243 1.794 -0.417; H -3.627 0.847 0.151; H -3.090 0.705 -1.528; H -1.738 -2.318 0.036; H -2.791 -1.727 -1.260; H -3.323 -1.630 0.424"}}, {"species": "HF", "name": "hydrogen fluoride", "formula": "HF", "smiles": "F", "spin": "singlet"}, {"species": "VF(NMe2)3", "name": "tris(dimethylamido)fluorovanadium", "formula": "C6H18FN3V", "spin": "doublet", "⟨S²⟩_in_ωB97M-V": 0.766, "starts_relaxed": {"by the learned potential": 32, "by DFT, until clearly higher": 2}, "in_PBE0-D3(BJ)": {"bonds_to_the_centre": [{"ligand": "F", "count": 1, "distances_Å": {"V–F": 1.779}, "bond_order": 0.69, "relaxed_force_constant_N_per_m": 364, "ligand's_intrinsic_charge_e": -0.57}, {"ligand": "NMe2", "count": 1, "distances_Å": {"V–N": 1.832}, "bond_order": 1.04, "relaxed_force_constant_N_per_m": 356, "ligand's_intrinsic_charge_e": -0.24}, {"ligand": "NMe2", "count": 2, "distances_Å": {"V–N": 1.845}, "bond_order": 0.96, "relaxed_force_constant_N_per_m": 335, "ligand's_intrinsic_charge_e": -0.29}], "angles_degrees": {"F–V–N": [111], "N–V–N": [107, 109]}, "centre's_charge_e": {"intrinsic": 1.39, "Bader": 2.02}, "centre's_intrinsic_spin_population": 1.14, "dipole_moment_D": 2.64, "highest_filled_level_eV": -5.84, "orbital_gap_eV": 4.66, "zero_point_energy_kJ_per_mol": 650.8, "entropy_at_298_K_J_per_mol_K": 539, "strongest_harmonic_infrared_bands_[cm⁻¹,km/mol]": [[692, 157], [988, 170], [998, 223], [2976, 218], [2984, 377]], "atoms_Å": "V 0.000 0.000 0.000; F 0.832 -1.360 0.789; C -2.756 -0.813 -0.209; N -1.499 -0.582 -0.877; C -1.459 -1.167 -2.195; H -2.971 -1.887 -0.121; H -2.742 -0.389 0.795; H -3.587 -0.357 -0.764; H -2.228 -0.726 -2.844; H -0.486 -1.004 -2.659; H -1.641 -2.249 -2.158; C -1.599 2.224 1.060; N -0.549 1.257 1.234; C 0.351 1.594 2.310; H -2.241 1.950 0.223; H -1.198 3.229 0.864; H -2.224 2.295 1.961; H 0.817 2.579 2.165; H -0.179 1.617 3.271; H 1.145 0.848 2.397; C 0.647 1.611 -2.370; N 1.081 0.811 -1.256; C 2.471 1.012 -0.929; H 1.207 1.357 -3.280; H -0.413 1.453 -2.568; H 0.800 2.684 -2.184; H 2.758 0.404 -0.068; H 3.118 0.715 -1.765; H 2.693 2.064 -0.697"}}, {"species": "HNMe2", "name": "dimethylamine", "formula": "C2H7N", "smiles": "CNC", "spin": "singlet"}], "run_times": ["search over shapes, conformers and spins, with the learned potential OrbMol-v2, 4 runs (2 to 37 atoms): 10 to 263 s each on 4 vCPUs (AMD EPYC, Intel Xeon).", "PBE0-D3(BJ) relaxations and vibrations, in the DFT code, 2 runs (29 to 37 atoms): 437 to 611 s each on 16 vCPUs (AMD EPYC).", "single points in four functionals, with PBE0's charges and bond orders, in the DFT code, 3 runs (29 to 39 atoms): 206 to 332 s each on 16 vCPUs (AMD EPYC).", "PBE0-D3(BJ) relaxations and vibrations, in the DFT code, 2 runs (2 to 10 atoms): 4 to 17 s each on 4 vCPUs (AMD EPYC).", "single points in four functionals, with PBE0's charges and bond orders, in the DFT code, 2 runs (2 to 10 atoms): 9 to 28 s each on 4 vCPUs (AMD EPYC).", "search for the saddle point, with the learned potential OrbMol-v2 (39 atoms): 2,092 s on 4 vCPUs (AMD EPYC).", "PBE0-D3(BJ) saddle search and vibrations, in the DFT code (39 atoms): 1,447 s on 16 vCPUs (AMD EPYC)."]}